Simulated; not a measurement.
{"formula": "CuSi2P3", "space_group": "Imm2", "property": "surface energy and work function", "of": {"face": "(0 1 1)", "terminations": ["Cu, with P at 0.40 Å beneath it as cut", "P, with Si at 0.38 Å beneath it as cut"]}, "method": {"name": "r²SCAN on a slab", "program": "dft", "known_error": "In our r²SCAN tests, work functions were 0.2 eV too low on average and up to 0.7 (37 faces of 16 crystals), and five elements' mean surface energies within 21% of measurement; compounds' are untested."}, "notes": ["The surface stress is rough: in our test on one face of a metal, it went from 0.8 to 1.9 N/m with the mesh and the thickness.", "The cut breaks 8.9 Cu–P (2.26 Å) and 4.4 Si–P (2.27 Å) bonds per nm², for the two new faces together.", "The slab's two sides differ, so its energy and stress are their means, and any pair of numbers is in the order of the terminations.", "The slab is bare and stoichiometric. A learned potential (PET-OMat) chose its cut and starting positions, from which r²SCAN relaxed it, with its middle held. A reconstruction may have been missed, and no other thickness was tried."], "caution": "Some of these results are doubtful; see the notes after them.", "values": {"mean_surface_energy_J_per_m2": 1.13, "work_function_eV": [5.21, 4.38], "mean_tensile_surface_stress_averaged_over_directions_N_per_m": 1.2, "outer_atoms_move_out_from_slab_middle_A": [{"Cu": -0.63}, {"P": -0.07}]}, "structure": {"cell": {"a": 3.682, "b": 11.032, "c": 5.273}, "sites": [["Cu", "2a", 0, 0, 0], ["Si", "4d", 0, 0.3367, 0.0096], ["P", "2b", 0, 0.5, 0.2522], ["P", "4d", 0, 0.1664, 0.2505]], "relaxed_in": "r²SCAN", "starting_structure": "a calculated one from the Alexandria database", "slab": {"atoms": 36, "thickness_A": 14.3, "surface_cell": {"a": 6.39, "b": 7.36, "gamma": 73.2}}}, "ground_state": {"method": "r²SCAN", "program": "dft", "energy_above_hull_meV_per_atom": 5, "magnetic_order": "none"}, "notes_on_the_results": {"notes": ["Relaxing forms new P–P bonds of 2.29 Å, and doubles the face's cell.", "It moves Si atoms by up to 1.1 Å, so the values are of a face that has rearranged, and may no longer end as it was cut.", "The remaining notes are on the crystal's structure and ground state.", "The crystal lies 5 meV per atom above another structure of this formula, one from Alexandria in space group Cc.", "The ground state's bands, in r²SCAN, touch or overlap only slightly, and that functional can close a real gap."]}, "run_times": {"this_property": ["The learned potential PET-OMat, first guess at the structure, which DFT may not use (6 atoms): 9 s on 4 vCPUs (Intel Xeon).", "The learned potential PET-OMat, screening and relaxations of candidate slabs, 3 runs (at most 112 atoms): from 56 s (1 face) to 2.7 min (14 faces) on 16 vCPUs, summing to 4.8 min.", "r²SCAN relaxation in a fixed cell, 3 runs (cell with vacuum): from 18 s (18 atoms, 70 k-points, 5 steps) to 78 s (36 atoms, 30 k-points, 8 steps) on 16 vCPUs (AMD EPYC), summing to 2.6 min.", "r²SCAN single point, 6 runs: from 22 s (18 atoms, 165 k-points, cell with vacuum) to 69 s (36 atoms, 72 k-points, cell with vacuum) on 16 vCPUs (AMD EPYC), summing to 3.5 min.", "Together these used 2.9 vCPU-hours.", "These runs were for 3 cuts of its faces together."]}}